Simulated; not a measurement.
{"subject": "Segregation of B in place of Si to the coincidence interface of Si-terminated NiSi2(111) with O-terminated α-quartz SiO2(0001)", "series": ["Guests in place of Si at the coincidence interface of Si-terminated NiSi2(111) with O-terminated α-quartz SiO2(0001), in which the guest changes", "B in place of Si at the interfaces of NiSi2 (fluorite), in which the other material or the faces that meet changes"], "method": "Plane-wave PAW r²SCAN, at a cutoff of 540 eV, with no spin–orbit coupling, zero-point energy or entropy. The periodic cell has 179 sites and one guest for every 0.88 nm² of the interface, 10.1 Å from its images. Its size is fixed, and its second interface, whose atoms are held, is 16.6 Å away across the NiSi2. The learned potential PET-MAD proposed forms at the interface from 77 starts. r²SCAN relaxed 7 of those forms, mostly the likeliest to be lowest. The perfect crystal, in a cell of 96 sites, was searched likewise. Throughout, the perfect crystal included, the guest replaces one Si atom. It may prefer another sort of site, which isn't compared here. A guest beside a vacancy wasn't tried, and a large one may lie lower there. Nor was it tried on the sites of the SiO2 or inside that, where it may lie lower. Relaxations ran to 0.015 eV/Å, looser than the program's default, on 4 k-points with a Gaussian smearing of 0.25 eV. Each energy is a single point on 24 k-points, at a smearing of 0.15 eV, with a search for lower electronic states, extrapolated to no smearing. In those the program solves a few k-points and interpolates to the rest, which isn't its default, and the search's trials take a coarser mesh. The other cells' meshes are about as dense. The other methods are such single points on r²SCAN's lowest structures, scaled to their own volume of NiSi2: PBEsol (510 eV, lengths × 1.0007) and RPBE (510 eV, lengths × 1.0174). Neighbours are an element's atoms up to 1.25 times as far as its nearest. A segregation energy is a form's energy less that of the guest's lowest form in the perfect crystal, so a negative one means that the interface binds it. Whether the guest would dissolve or precipitate isn't tested.", "known_errors": "In our tests on 6 cases at interfaces, twice the area moved the lowest segregation energy by 0.04 eV on average (8% of the mean size, and at most 0.11 eV), and the change in the work of separation by 0.07 eV on average (8% of the mean size, and at most 0.18 eV). Harder searches on other potentials found a form over 0.05 eV lower, in the bulk or at the interface, in none of 20 random cases, and on the faces in 4 of 20. None of those tests had a compound wire or SiO2. ", "lab_check": "Too few measurements could be compared to pass or fail our segregation energies at interfaces. Against the only one, a loosely measured enthalpy at Al's interface with Al₂O₃, r²SCAN bound the guest too weakly, by 57% of the measured size.", "clean_interface": {"method": "r²SCAN", "surface_cells_of_wire_and_partner": [7, 4], "angle_between_their_shortest_lattice_vectors_deg": 19.1, "wire_strain_percent": 0, "partner_principal_strains_percent": [2.4, 2.4], "wire_thickness_A": 16.6, "partner_thickness_A": 10.9, "wire_atoms_in_a_full_layer": 21, "wire_atoms_added_at_the_interface": 6, "wires_outer_layers": [{"atoms": 27, "spacing_from_the_partners_first_layer_A": 3.17}], "pairs_across_the_interface": {"Ni-O": {"shortest_A": 3.16}, "Ni-Si": {"shortest_A": 3.82}, "Si-O": {"shortest_A": 1.61, "within_2.12_A": {"pairs_per_nm2": 9.1, "mean_A": 1.64}}, "Si-Si": {"shortest_A": 3.04}}, "a_layer_of_the_wire": "It has 3 planes, over which its values are means. The outermost plane is 1.77 Å from the partner's first layer.", "work_of_separation_J_m2": 5.64, "parted_face": "The faces keep the interface's own arrangement or number of atoms, so they aren't both perfect.", "work_of_adhesion_against_a_perfect_face_J_m2": 4.92, "work_of_parting_one_layer_within_the_wire_J_m2": 2.64, "bonds_that_the_partners_bare_face_formed_A": {"O-O": [1.61, 1.61, 1.61, 1.62]}, "partner": "Every layer of it has distorted, by 0.22 to 0.83 Å.", "found_by": "learned potentials' searches over translations and the number of the wire's formula units, with the lowest forms relaxed in r²SCAN. The orientation and termination were chosen, and the interface was kept sharp.", "antisites": "The clean interface already has Ni on a site of the crystal's Si (4.9 Å from the plane). Sites here are named by their atoms in the clean cell. So a guest or vacancy in such an atom's place is really on the other sublattice, and its binding includes that antisite's removal, while the other element in its place restores the crystal's order."}, "in_the_perfect_crystal": [{"form": "in place of Si", "r²SCAN": {"site_without_the_guest": {"neighbours": "4 Ni at a mean 2.33 Å and 6 Si at a mean 2.69 Å", "Voronoi_volume_A3": 14.0}, "guest_to_neighbours_A": {"Ni": [2.27, 2.27, 2.27, 2.27], "Si": [2.63, 2.63, 2.64, 2.64, 2.64, 2.64]}, "guest_Voronoi_volume_A3": 13.1, "largest_move_of_the_host_A": 0.06, "guest_Bader_charge_e": -0.14}}], "at_the_interface": [{"form": "in place of Si, 0.7 Å from the plane", "such_places_per_nm2": 1.14, "r²SCAN": {"site_without_the_guest": {"neighbours": "4 Si at a mean 2.39 Å, 1 Ni at a mean 2.41 Å and 7 O at a mean 3.40 Å", "Voronoi_volume_A3": 16.7}, "guest_to_neighbours_A": {"Si": [2.08, 2.13, 2.14, 2.14], "Ni": [2.26]}, "guest_Voronoi_volume_A3": 13.0, "largest_move_of_the_host_A": 0.39, "guest_Bader_charge_e": -1.23, "segregation_energy_eV": -1.05}}, {"form": "in place of Si, 0.2 Å from the plane, towards the SiO2", "such_places_per_nm2": 1.14, "r²SCAN": {"site_without_the_guest": {"neighbours": "2 O at a mean 1.63 Å and 1 Ni at a mean 2.24 Å", "Voronoi_volume_A3": 13.0}, "guest_off_that_site_A": 0.74, "guest_to_neighbours_A": {"O": [1.36, 1.37]}, "guest_Voronoi_volume_A3": 12.4, "largest_move_of_the_host_A": 1.05, "guest_Bader_charge_e": 1.29, "segregation_energy_eV": -0.81}}, {"form": "in place of Si, on the plane", "such_places_per_nm2": 1.14, "r²SCAN": {"site_without_the_guest": {"neighbours": "2 O at a mean 1.63 Å", "Voronoi_volume_A3": 13.6}, "guest_off_that_site_A": 0.57, "guest_to_neighbours_A": {"O": [1.36, 1.36]}, "guest_Voronoi_volume_A3": 11.0, "largest_move_of_the_host_A": 0.43, "guest_Bader_charge_e": 1.38, "segregation_energy_eV": -0.49}}, {"form": "in place of Si, 2.2 Å from the plane", "such_places_per_nm2": 1.14, "r²SCAN": {"site_without_the_guest": {"neighbours": "4 Ni at a mean 2.34 Å and 4 Si at a mean 2.60 Å", "Voronoi_volume_A3": 15.4}, "guest_to_neighbours_A": {"Si": [2.1, 2.32, 2.52], "Ni": [2.19, 2.21, 2.24, 2.33]}, "guest_Voronoi_volume_A3": 12.4, "largest_move_of_the_host_A": 0.38, "guest_Bader_charge_e": -0.53, "segregation_energy_eV": -0.31}}, {"form": "in place of Si, on the plane (the tightest site)", "such_places_per_nm2": 1.14, "r²SCAN": {"site_without_the_guest": {"neighbours": "2 O at a mean 1.65 Å and 2 Ni at a mean 2.27 Å", "Voronoi_volume_A3": 12.2}, "guest_off_that_site_A": 0.57, "guest_to_neighbours_A": {"O": [1.38, 1.39]}, "guest_Voronoi_volume_A3": 10.8, "largest_move_of_the_host_A": 0.31, "guest_Bader_charge_e": 1.71, "segregation_energy_eV": -0.23}}, {"form": "in place of Si, on the plane", "such_places_per_nm2": 1.14, "r²SCAN": {"site_without_the_guest": {"neighbours": "2 O at a mean 1.65 Å", "Voronoi_volume_A3": 13.2}, "guest_off_that_site_A": 0.53, "guest_to_neighbours_A": {"O": [1.37, 1.38]}, "guest_Voronoi_volume_A3": 12.2, "largest_move_of_the_host_A": 0.33, "guest_Bader_charge_e": 1.43, "segregation_energy_eV": -0.14}}, {"form": "in place of Si, 2.1 Å from the plane (the roomiest site)", "such_places_per_nm2": 1.14, "r²SCAN": {"site_without_the_guest": {"neighbours": "3 Ni at a mean 2.28 Å and 3 Si at a mean 2.64 Å", "Voronoi_volume_A3": 21.5}, "guest_off_that_site_A": 0.53, "guest_to_neighbours_A": {"Ni": [2.04, 2.11, 2.16], "Si": [2.27, 2.36, 2.38]}, "guest_Voronoi_volume_A3": 17.6, "largest_move_of_the_host_A": 0.11, "guest_Bader_charge_e": -0.29, "segregation_energy_eV": -0.05}}], "lowest_form": {"segregation_energy_eV": {"r²SCAN": -1.05, "PBEsol": -1.14, "RPBE": -1.09}, "agreement": "The methods agree on the sign. In r²SCAN, PBEsol and RPBE the interface binds the guest. They span 0.09 eV, or 8% of the largest."}, "cohesion": {"method": "The cell is parted between its two materials by 13 Å of vacuum, with a dipole correction, and relaxed. The change in the work of separation is the guest's energy on the faces less that in its lowest form at the interface (Rice and Wang's measure), so a positive one strengthens it and a negative one embrittles it. This is ideal brittle parting, with no plasticity, and it matters only as far as the guest gathers there. r²SCAN relaxed 5 of the potential's forms on the faces. The two materials stay joined at the cell's second interface.", "lab_check": "This sort missed its lab check, of the sign of a guest's effect on adhesion. With the guest in the lowest form that counted on either face, r²SCAN (in some cases r²SCAN+rVV10) had the right sign in 12 of 13 cases where it lowers a measured adhesion, and in 6 of 11 where it raises one (3 of 11 before we found values on oxides' faces unsound, and stopped counting them). With the guest kept on the wire's face those were 9 of 13 and 9 of 11. Most of the measurements are loose, and a bare face can be far more reactive than a real one.", "doubts": ["The bare oxygen-rich face is far more reactive than a real one, and the lowest way of pairing its oxygens wasn't searched for."], "with_the_guest_on_the_face_of_the_wire": {"form": "in place of Si, 0.6 Å beneath the outermost plane of the face of NiSi2, though open to the vacuum", "r²SCAN": {"site_without_the_guest": {"neighbours": "4 Si at a mean 2.41 Å and 1 Ni at a mean 2.61 Å"}, "guest_off_that_site_A": 0.43, "guest_to_neighbours_A": {"Si": [1.96, 2.04, 2.12, 2.22], "Ni": [2.3]}, "largest_move_of_the_host_A": 0.44, "guest_Bader_charge_e": -1.59, "change_in_work_function_eV": 0.18, "segregation_energy_eV": -0.92}, "change_in_work_of_separation_eV_per_guest": {"r²SCAN": 0.14, "PBEsol": 0.25, "RPBE": 0.13}, "at_this_coverage": {"r²SCAN": {"J_m2": 0.03, "percent_of_the_clean_work": 0.5}}, "agreement": "The methods agree on the sign. In r²SCAN, PBEsol and RPBE it raises the work of this parting, which may not be the easiest. They span 0.12 eV, or 48% of the largest."}, "with_the_guest_on_the_face_of_the_other_material": "No value is given. That parting may be the easier one.", "notes_on_the_results": {"doubts": ["The clean NiSi2 parts more easily within itself, so this isn't where the joint would break, and its own atoms may also gain by staying on the other face."]}}, "structure": {"about": "The lowest form at the interface, relaxed in r²SCAN, in Å, from the guest outwards. The interface is normal to z.", "cell": [[9.52, 3.298, 0.0], [-7.616, 6.596, 0.0], [-0.195, -0.336, 27.53]], "atoms": "B 0.00 0.00 0.00; Si 0.31 1.89 0.82; Si -0.04 -1.99 0.76; Si -1.82 -0.36 -1.06; Si 1.70 -0.37 -1.25; Ni -0.11 0.72 -2.14; O -1.30 -1.90 1.83; O 1.82 1.86 1.52; Si -0.12 -1.48 -2.80; Si -0.05 2.96 -1.29; O 1.21 -2.69 1.59; O -0.55 2.88 1.82; O -2.91 0.39 1.83; Si -2.10 -0.76 2.67; Si -0.16 -3.46 -1.18; O -1.02 0.08 3.53; O 1.65 -0.01 3.38; Ni 1.83 -2.55 -2.10; Si 1.75 1.92 -2.74; Si 2.68 0.90 2.51; Ni -2.12 -2.44 -2.08; Si -2.11 1.77 -2.75; O 3.69 -0.09 1.69; Ni -3.83 0.77 -1.49; Si -4.11 0.51 0.72; Ni 3.63 0.80 -2.09; Ni -4.07 -1.50 -0.43; Si 0.36 0.17 4.37; Si -0.11 0.79 -4.37; Si 3.70 -1.43 -2.78; Si 1.60 -4.05 2.39; Ni 1.86 4.17 -2.00; O -3.20 -1.58 3.53; Si -1.22 4.14 2.57; Si -3.98 -1.23 -2.86; Si -3.92 3.01 -1.26; Si 5.16 0.02 0.96; Ni -0.16 -1.39 -5.13; O 0.51 1.61 5.05; Si 1.75 -2.52 -4.36; O 3.64 1.80 3.48; Si -2.06 -2.50 -4.34; O -2.60 3.58 3.18; O 0.29 -0.98 5.49; O -5.27 1.44 1.44; Si 5.52 -0.37 -1.41; Ni -3.94 0.79 -4.08; Ni 1.81 1.90 -5.10; Si 3.68 0.75 -4.34; O 2.54 -3.67 3.64; Ni -1.94 1.94 -5.13; Si -5.93 -0.36 -1.20; Si 1.78 -0.32 -5.84; O -0.79 -3.36 5.07; Si -2.13 -0.25 -5.78; Si 1.80 4.10 -4.27; O -3.17 1.83 5.10; O 6.08 -1.17 1.60; Si -0.73 -4.76 4.27; Ni 3.67 -1.46 -5.13; Si -3.64 3.18 4.33; Ni 5.62 -2.57 -2.05; Si -5.65 1.80 -2.76; Si -4.56 -1.65 4.42; Si -0.08 3.01 -5.83; Si -0.29 -2.31 6.20; Ni -3.96 -1.51 -5.18; Si 1.06 2.73 6.08; O 1.70 3.98 5.28; Si -0.16 -3.59 -5.86; O 3.84 -2.21 5.38; O -4.52 -0.45 5.48; O 4.92 0.21 5.15; Si -3.85 0.84 6.20; Si 5.59 -2.52 -4.31; Si -3.94 2.86 -5.76; Si -0.16 -1.40 -7.42; O -1.52 -1.96 7.20; Si 4.38 -0.92 6.17; O -0.22 3.22 6.92; O 3.11 -0.35 6.99; O 2.26 2.15 7.00; O 0.94 -2.90 7.04; O -2.73 0.34 7.26; Si 1.80 1.91 -7.39; Si -2.03 1.88 -7.41; Ni -5.93 1.93 -5.15; Si 5.58 -0.36 -5.84; Si 7.53 -1.38 -2.64; Si -5.76 -0.25 -5.78; O -7.37 1.90 2.98; Si 2.49 0.82 7.92; Ni 1.78 -0.31 -8.16; Si 3.68 -1.45 -7.41; O 7.32 -1.89 3.76; Ni -2.04 -0.31 -8.21; Si -3.95 -1.40 -7.44; Si -2.25 -0.89 8.19; O 1.01 0.50 8.49; Ni -0.12 3.00 -8.17; O -5.02 1.64 6.95; Ni -0.14 -3.60 -8.20; Si -0.12 0.80 -8.93; Si -1.10 4.14 7.91; Si 1.80 -3.95 7.90; Ni 7.50 -1.41 -5.05; O 5.61 -1.36 7.13; O -1.23 -0.41 9.35; Si 1.77 -2.50 -8.94; O -2.10 3.12 8.70; Si -2.04 -2.51 -8.99; Ni -3.94 2.97 -8.20; Si -5.85 1.89 -7.42; Si 3.69 0.79 -8.93; O 2.87 -3.11 8.79; O -3.53 -1.51 8.98; Si 0.13 0.30 9.83; Si -3.94 0.78 -8.98; O 3.51 1.01 9.14; Ni 5.59 -0.31 -8.16; Si 1.77 4.10 -8.97; Ni -5.85 -0.29 -8.20; Si 7.49 -1.41 -7.38; Si 1.79 -0.31 -10.50; Si -2.02 -0.33 -10.55; O -0.31 1.65 10.63; Si 5.58 -2.51 -8.94; O 1.06 -0.63 10.78; Si -0.13 3.01 -10.51; Si 4.24 -3.13 9.65; O 1.41 3.50 10.43; Si -0.14 -3.61 -10.54; Si -4.75 -1.77 9.99; O -6.86 1.75 8.73; Ni -0.10 0.80 -11.23; O -0.50 -3.76 10.72; O 4.64 -1.69 10.26; Si -3.95 2.98 -10.54; Ni 1.77 -2.49 -11.25; O -3.66 2.43 10.87; O 7.56 -1.62 8.83; Ni -2.04 -2.55 -11.31; Ni 3.68 0.79 -11.22; Si 5.58 -0.31 -10.51; Si 0.44 2.79 11.58; Ni -3.93 0.76 -11.31; O -5.31 -0.48 10.81; Si -5.86 -0.30 -10.55; Si -0.14 -1.40 -12.02; Ni 1.74 4.10 -11.28; Si -2.00 1.92 -11.99; Si 1.80 1.90 -12.10; O 5.24 0.52 11.22; Si 1.52 -0.60 12.37; Si 3.67 -1.39 -12.09; Si -8.17 1.62 9.65; Si -2.19 -0.61 12.58; Ni 5.57 -2.48 -11.23; Si -3.95 -1.46 -12.11; Si 5.16 -1.10 11.72; Si -0.38 -3.91 12.36; Ni 1.66 1.63 13.16; Si -4.14 2.63 12.44; Ni -0.37 -1.77 13.30; Si -5.86 1.90 -12.05; Ni -2.28 1.52 13.36; Si -0.08 0.83 -13.67; Si -5.99 -0.49 12.34; Ni 3.45 -1.69 13.19; Ni -4.13 -1.76 13.19; Si 1.76 -2.46 -13.73; Si -2.08 -2.63 -13.74; Si 3.68 0.80 -13.64; Si -4.00 0.78 -13.71; Si 7.44 -1.45 -12.23; Si 1.73 4.14 -13.68; Ni -6.08 1.61 13.24; Ni 7.17 -1.89 12.95; Si 5.53 -2.54 -13.66"}, "run_times": ["relaxations with the learned potential PET-MAD, which propose the guest's sites, 3 runs (96 to 179 atoms): 50 to 1,340 s each on 16 vCPUs (AMD EPYC, Intel Xeon).", "r²SCAN relaxation, 12 runs (96 to 179 atoms): 122 to 613 s each on 8 vCPUs (AMD EPYC, Intel Xeon).", "r²SCAN single point, with a search for lower electronic states, in the DFT code, 2 runs (96 atoms): 524 to 570 s each on 8 vCPUs (AMD EPYC).", "PBEsol stresses of the perfect crystal, for its lattice, in the DFT code (3 atoms): 6 s on 16 vCPUs (AMD EPYC).", "PBEsol single point, with a search for lower electronic states, in the DFT code, 2 runs (96 atoms): 190 to 288 s each on 8 vCPUs (Intel Xeon).", "RPBE stresses of the perfect crystal, for its lattice, in the DFT code (3 atoms): 6 s on 16 vCPUs (AMD EPYC).", "RPBE single point, with a search for lower electronic states, in the DFT code, 2 runs (96 atoms): 368 to 429 s each on 8 vCPUs (AMD EPYC, Intel Xeon).", "r²SCAN single point, with a search for lower electronic states, in the DFT code, 11 runs (179 atoms): 646 to 3,480 s each on 16 vCPUs (AMD EPYC, Intel Xeon).", "PBEsol single point, with a search for lower electronic states, in the DFT code, 3 runs (179 atoms): 385 to 469 s each on 16 vCPUs (AMD EPYC, Intel Xeon).", "RPBE single point, with a search for lower electronic states, in the DFT code, 3 runs (179 atoms): 394 to 550 s each on 16 vCPUs (Intel Xeon).", "r²SCAN relaxation, 10 runs (179 atoms): 211 to 750 s each on 16 vCPUs (AMD EPYC, Intel Xeon, Intel Xeon 6975P-C).", "PBEsol single point, with a search for lower electronic states, in the DFT code, 2 runs (179 atoms): 31 to 37 s each on one H100.", "RPBE single point, with a search for lower electronic states, in the DFT code, 2 runs (179 atoms): 31 to 41 s each on one H100."]}